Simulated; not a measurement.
{"formula": "BaHo2ZnO5", "space_group": "Pnma", "property": "the electronic and static permittivities, Born charges and optical vibrations at Γ", "method": {"name": "the dielectric response, starting from the crystal as relaxed in r²SCAN+rVV10", "program": "our DFT code", "run_in": "r²SCAN+rVV10", "as_run": ["Our DFT code calculated the response to a field by perturbation theory in r²SCAN, and the vibrations at Γ from displacements in r²SCAN+rVV10, for the relaxed crystal."], "by_quantity": ["birefringence: r²SCAN, of the electrons alone, at long wavelengths; in size", "electronic permittivity: r²SCAN", "refractive index: r²SCAN, of the electrons alone, at long wavelengths"], "in_general": "Perturbation theory gives the electronic permittivity and, except in most magnets, the Born charges. Where it can't take the ground state's functional, another stands in. Harmonic vibrations give the ions' part. Against measurements, r²SCAN's electronic permittivity was typically 5% off (HSE06's 2%), at worst 31% high or 66% low, and the top frequency 3%. Across 120 crystals, r²SCAN's static permittivity was typically 4% off below 20, and 21% above. Our DFT code gives the electrons' response and force constants. A repeat uses VASP. Our own scripts take slopes where runs give only forces or Berry phases, impose symmetry and sum rules, find the modes, and apply Gonze and Lee's formulas.", "caveats": ["Our PAW files hold the 4f electrons of Ho in the core, as those of a trivalent ion, so its 4f moments and levels are left out unless a method treats that shell by name."]}, "notes": ["Our DFT code calculated the response to a field by perturbation theory in r²SCAN, and the vibrations at Γ from displacements in r²SCAN+rVV10, for the relaxed crystal."], "structure": {"cell": {"a": 12.225, "b": 5.664, "c": 6.994}, "sites": [["Ba", "4c", 0.1001, 0.25, 0.0774], ["Ho", "4c", 0.2077, 0.25, 0.6213], ["Ho", "4c", 0.4254, 0.25, 0.901], ["Zn", "4c", 0.3489, 0.25, 0.3091], ["O", "4c", 0.3988, 0.25, 0.5762], ["O", "8d", 0.0653, 0.5021, 0.6664], ["O", "8d", 0.2246, 0.0008, 0.3602]], "relaxed_in": "r²SCAN+rVV10", "starting_structure": "a measured one from the Crystallography Open Database"}, "values": {"electronic_permittivity": "4.22 (in r²SCAN)", "static_permittivity": 17.7, "refractive_index": "2.054 (in r²SCAN)", "birefringence": "0.02 (in r²SCAN)", "lowest_optical_vibration_at_Γ_in_cm⁻¹": 57, "highest_vibration_at_Γ_without_the_longitudinal_shift_in_cm⁻¹": 619, "highest_vibration_at_Γ_with_the_longitudinal_shift_in_cm⁻¹": 619}, "notes_on_the_results": {"notes": ["Electronic permittivity ε∞, with the ions held: 4.26 along a, 4.22 along b and 4.18 along c, with a mean of 4.22. Well below the gap and above the vibrations, the mean gives a refractive index of 2.054, and the birefringence is 0.020.", "Born charges in e, as means over directions, with their range over an element's sites: Ba +2.78, Ho +3.70 to +3.81, Zn +2.07, O −2.51 to −2.43.", "Static permittivity, with the ions free and the cell held: 16.9 along a, 19.1 along b and 17.1 along c, with a mean of 17.7. Of the 13.5 that the ions add to the mean, 1.90 comes from the vibration at 303 cm⁻¹ (kinetic energy 81% O and 13% Zn), 1.80 from that at 282 cm⁻¹ (79% O and 13% Ho) and 1.78 from that at 229 cm⁻¹ (92% O). The lowest vibration that adds 0.1 or more is at 77 cm⁻¹ (71% Ba and 25% Ho), and adds 0.12. The polar vibrations' mean frequency, weighted by what each adds and taken over inverse squares, is 177 cm⁻¹.", "Optical vibrations at Γ, without the longitudinal shift, run from 57 to 619 cm⁻¹, and number 105. The lowest one's kinetic energy is 53% Ho, 21% Ba and 17% O, and the highest one's 99% O. With the field that a long polar wave brings, the polar vibrations reach 618 cm⁻¹ at most, so the highest frequency is still the 619 of one that isn't polar."]}, "run_times": {"this_calculation": ["Our DFT code, r²SCAN+rVV10 finite-difference Γ-point phonons with their ground state (36 atoms, 24 k-points): 43 min on 16 vCPUs (Intel Xeon).", "Our DFT code, r²SCAN DFPT permittivity and Born charges with their ground state (36 atoms, 24 k-points, 96-point k-mesh for the field's response in a reduced basis): 7.1 min on 16 vCPUs (Intel Xeon).", "Together these used 13 vCPU-hours."]}}